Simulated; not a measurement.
{"formula": "HfCoP", "space_group": "Pnma", "property": "Raman spectrum", "method": {"name": "harmonic modes at Γ, from force constants by perturbation theory in r²SCAN", "program": "The DFT code, with our own scripts for the modes and their symmetries", "known_error": "In our tests on 8 metals, half of 23 measured Raman lines were met within 2.1%, but three were 13 to 15% off."}, "notes": ["Only a few kinds of bond are examined in naming a mode's motion, so it may also stretch others.", "The lines' areas aren't calculated.", "The k-points can move a metal's low modes far: in our tests a denser mesh raised one by half in one metal, and made a large imaginary one real in another.", "The values leave out spin–orbit coupling."], "caution": "Some of these results are doubtful; see the notes after them.", "values": {"lines_allowed_by_symmetry": 18, "strongest_line_cm-1": null, "strongest_line_percent_of_area": null, "strongest_line_efficiency_1e-9_per_cm_per_sr": null, "total_efficiency_1e-9_per_cm_per_sr": null, "lines": [{"frequency_cm-1": 118, "symmetry": "B1g", "kinetic_energy_and_motion": "Hf 95%"}, {"frequency_cm-1": 127, "symmetry": "Ag", "kinetic_energy_and_motion": "Hf 96%"}, {"frequency_cm-1": 141, "symmetry": "B2g", "kinetic_energy_and_motion": "Hf 87%"}, {"frequency_cm-1": 142, "symmetry": "Ag", "kinetic_energy_and_motion": "Hf 90%"}, {"frequency_cm-1": 146, "symmetry": "B3g", "kinetic_energy_and_motion": "Hf 100%"}, {"frequency_cm-1": 174, "symmetry": "B2g", "kinetic_energy_and_motion": "Hf 98%"}, {"frequency_cm-1": 206, "symmetry": "B1g", "kinetic_energy_and_motion": "Co 92%"}, {"frequency_cm-1": 208, "symmetry": "B2g", "kinetic_energy_and_motion": "Co 93%"}, {"frequency_cm-1": 208, "symmetry": "B3g", "kinetic_energy_and_motion": "Co 90%"}, {"frequency_cm-1": 213, "symmetry": "Ag", "kinetic_energy_and_motion": "Co 94%"}, {"frequency_cm-1": 230, "symmetry": "Ag", "kinetic_energy_and_motion": "Co 99%"}, {"frequency_cm-1": 233, "symmetry": "B2g", "kinetic_energy_and_motion": "Co 98%"}, {"frequency_cm-1": 319, "symmetry": "Ag", "kinetic_energy_and_motion": "P 91%; stretches Co–P"}, {"frequency_cm-1": 344, "symmetry": "B2g", "kinetic_energy_and_motion": "P 91%; stretches Co–P"}, {"frequency_cm-1": 385, "symmetry": "Ag", "kinetic_energy_and_motion": "P 92%; stretches Co–P"}, {"frequency_cm-1": 391, "symmetry": "B2g", "kinetic_energy_and_motion": "P 99%; stretches Co–P"}, {"frequency_cm-1": 391, "symmetry": "B3g", "kinetic_energy_and_motion": "P 90%; stretches Co–P"}, {"frequency_cm-1": 400, "symmetry": "B1g", "kinetic_energy_and_motion": "P 87%; stretches Co–P"}], "optical_modes_by_where_symmetry_allows_them": {"Raman": "6Ag + 3B1g + 6B2g + 3B3g", "infrared": "5B1u + 2B2u + 5B3u", "neither Raman nor infrared": "3Au"}}, "structure": {"cell": {"a": 6.241, "b": 3.652, "c": 7.049}, "sites": [["Hf", "4c", 0.0199, 0.25, 0.1832], ["Co", "4c", 0.1382, 0.25, 0.5619], ["P", "4c", 0.273, 0.25, 0.8855]], "relaxed_in": "r²SCAN", "starting_structure": "a calculated one from the Materials Project"}, "ground_state": {"method": "r²SCAN", "program": "dft", "energy_above_hull_meV_per_atom": 0, "magnetic_order": "none"}, "notes_on_the_results": {"notes": ["In r²SCAN the crystal has no gap, so any laser would be in resonance.", "A separate calculation of its harmonic spectrum, by frozen waves, found no imaginary mode at its own wavevectors."]}, "run_times": {"this_property": ["r²SCAN DFPT Γ-point phonons with their ground state (12 atoms, 540 k-points): 31 min on 16 vCPUs (AMD EPYC)."]}}